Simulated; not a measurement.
{"formula": "NaHoNiWO6", "space_group": "P2_1", "property": "orbital make-up of the electronic states", "method": {"name": "r²SCAN+U (U = 2.4 eV on Ni and 3 eV on W), with Löwdin's projections of the states", "program": "our DFT code", "known_error": "In our tests on eleven compounds of Cr to Ni, VASP's U, which acts on other orbitals than our DFT code's, gave the d states 1 to 9 points more of the valence edge, in one made the lowest empty state another band's, and moved the d states' centre up by up to 0.4 eV and the anion's p down by up to 0.6 in the five where those were compared, while another choice of orbitals often changes a share by 10 to 60% of itself."}, "notes": ["Our DFT code projects the states on free atoms' orbitals, made orthogonal by Löwdin's method, and our own script averages over energy, so counts and shares are approximate.", "A shell's centre is the mean energy of the middle 80% of its filled states, over all its element's atoms, and its marks are the means around their 10% and 90% points. Its count includes its share of the bonds, so a formally empty shell has one too.", "What a shell has below the lowest energy that is counted, as in the 2s bands of N, O and F, is left out, so its count can be short.", "Energies are from the valence-band top, and states are counted down to −12 eV. A shell may have gaps between its marks, so its centre is a mean and needn't be a level. Weight in a distant band can pull a mark far out, and the centre too.", "The U lowers the filled states of the shell that it acts on and raises the empty ones, so these figures depend on its size.", "The shares of the highest filled and the lowest empty state are means over any states that are degenerate with them. Those within 0.3 eV can differ, since a flatter band nearby can outweigh that state.", "The rest of the states lies in shells that aren't named, such as most elements' outer s, or in no orbital, as between the atoms. Most metals' empty p shells aren't projected on, so their neighbours' counts and shares take in part of that weight.", "The d shell of Ho is wide enough to take in part of the neighbours' states, so its weight in the filled states can be too high.", "These states are calculated without spin–orbit coupling, which would split W 5d.", "The remaining notes are on the crystal's structure and ground state.", "Ho is calculated as trivalent, with its 4f electrons held in the core, so their moment and levels are left out. Its PAW file is pslibrary's, regenerated with an added f projector that was set by agreement with VASP.", "In our tests on oxides of divalent Mn or Ni, the gap in r²SCAN with a U was mostly too narrow, by up to 1.8 eV.", "With spin–orbit coupling a gap in r²SCAN+U is usually too narrow, so it needn't be nearer the real one than the gap without.", "The ground state's values with spin–orbit coupling are our DFT code's without it, plus the changes that VASP finds in r²SCAN+U, since our DFT code can't add it with our PAW files that hold 4f electrons in the core.", "r²SCAN+U can choose the wrong magnetic order, or give one to a crystal that really has none."], "caution": "The crystal's structure or ground state is in some doubt; see the notes after the results.", "structure": {"cell": {"a": 5.298, "b": 5.492, "c": 7.731, "beta": 90.11}, "sites": [["Na", "2a", 0.2458, 0, 0.0016], ["Ho", "2a", 0.2659, 0.1056, 0.5007], ["Ni", "2a", 0.2498, 0.5445, 0.7497], ["W", "2a", 0.239, 0.5394, 0.2348], ["O", "2a", 0.0565, 0.2185, 0.779], ["O", "2a", 0.0762, 0.238, 0.2167], ["O", "2a", 0.1423, 0.5039, 0.4955], ["O", "2a", 0.3293, 0.5696, 0.0095], ["O", "2a", 0.4385, 0.8193, 0.3155], ["O", "2a", 0.4649, 0.845, 0.6854]], "relaxed_in": "r²SCAN+U (U = 2.4 eV on Ni and 3 eV on W)", "starting_structure": "a calculated one from the Open Quantum Materials Database"}, "values": {"filled_shells": {"Ho 5d": {"electrons_per_atom": 1.2, "centre_eV": -3.07, "lower_mark_eV": -5.3, "upper_mark_eV": -1.0}, "Ni 3d": {"electrons_per_atom": 8.2, "centre_eV": -2.41, "lower_mark_eV": -5.0, "upper_mark_eV": -0.6}, "W 5d": {"electrons_per_atom": 3.0, "centre_eV": -4.5, "lower_mark_eV": -5.6, "upper_mark_eV": -2.5}, "O 2p": {"electrons_per_atom": 5.0, "centre_eV": -2.57, "lower_mark_eV": -5.1, "upper_mark_eV": -0.6}}, "shares_within_0.3_eV_of_the_valence_band_top_percent": {"O 2p": 73, "Ni 3d": 22, "W 5d": 1, "Ho 5d": 1, "the rest": 3}, "shares_within_0.3_eV_of_the_conduction_band_bottom_percent": {"W 5d": 49, "Ni 3d": 24, "O 2p": 19, "Ho 5d": 2, "the rest": 6}, "shares_of_the_highest_filled_state_percent": {"O 2p": 71, "Ni 3d": 25, "Ho 5d": 1, "W 5d": 1, "the rest": 3}, "shares_of_the_lowest_empty_state_percent": {"W 5d": 48, "Ni 3d": 29, "O 2p": 16, "Ho 5d": 2, "the rest": 5}}, "ground_state": {"method": "r²SCAN+U", "program": "our DFT code", "energy_above_hull_meV_per_atom": 8, "magnetic_order_without_4f_moments": "antiferromagnetic"}, "notes_on_the_results": {"notes": ["The remaining notes are on the crystal's structure and ground state.", "The ground state's band edges weren't searched for again with spin–orbit coupling, so its gap with that may be too wide."]}, "run_times": {"this_property": ["Our DFT code, r²SCAN+U single point with density of states (40 atoms, 45 k-points, 490-point k-mesh for the density of states, spin-polarised): 4.5 min on 16 vCPUs (AMD EPYC)."]}}